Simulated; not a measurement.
{"formula": "MgSc2Se4", "space_group": "Fd-3m", "property": "elastic stiffness", "method": {"name": "r²SCAN, from the stresses under strains of about 1% with the atoms relaxed, at 0 K", "program": "dft", "known_error": "In our tests of r²SCAN on semiconductors and insulators without moments, the bulk modulus was typically 6% from the measured one (167 crystals), and the shear modulus 4%, mostly too high (57)."}, "notes": ["The constants are the independent ones, in Voigt's notation.", "The first three moduli are a polycrystal's, as Hill's means of Reuss's and Voigt's bounds, and they give the sound speeds and the Debye temperature. The hydrostatic bulk modulus is a single crystal's, in the limit of zero pressure. The minimum conductivity is Cahill's estimate of what vibrations alone would carry in the same solid fully disordered, at high temperature, and isn't the crystal's.", "An elastically stable crystal can still have unstable vibrations.", "The remaining notes are on the crystal's structure and ground state.", "The gap in r²SCAN is typically 20 to 30% too narrow, by our tests."], "caution": "The crystal's structure or ground state is in some doubt; see the notes after the results.", "values": {"bulk_modulus_GPa": 62.8, "shear_modulus_GPa": 23.5, "young_modulus_GPa": 62.7, "poisson_ratio": 0.33, "elastically_stable": true, "elastic_constants_GPa": {"C11": 82.4, "C12": 53.0, "C44": 32.2}, "density_g_per_cm3": 4.09, "hydrostatic_bulk_modulus_GPa": 62.8, "bulk_modulus_bounds_GPa": [62.8, 62.8], "shear_modulus_bounds_GPa": [21.8, 25.2], "universal_anisotropy_index": 0.77, "bulk_over_shear_modulus": 2.67, "young_moduli_along_x_y_z_GPa": [40.9, 40.9, 40.9], "linear_compressibilities_along_x_y_z_per_TPa": [5.31, 5.31, 5.31], "longitudinal_sound_speed_km_per_s": 4.8, "transverse_sound_speed_km_per_s": 2.4, "mean_sound_speed_km_per_s": 2.69, "debye_temperature_K": 274, "minimum_lattice_thermal_conductivity_W_per_m_K": 0.63}, "structure": {"origin_choice": 2, "cell": {"a": 11.176}, "sites": [["Mg", "8a", 0.125, 0.125, 0.125], ["Sc", "16d", 0.5, 0.5, 0.5], ["Se", "32e", 0.2575, 0.2575, 0.2575]], "relaxed_in": "r²SCAN", "starting_structure": "a calculated one from the Materials Project"}, "ground_state": {"method": "r²SCAN", "program": "dft", "energy_above_hull_meV_per_atom": 0, "magnetic_order": "none"}, "notes_on_the_results": {"notes": ["The remaining notes are on the crystal's structure and ground state.", "Learned potentials relaxed some other structures of this formula and put them higher, and DFT didn't calculate them, so one may still be lower."]}, "run_times": {"this_property": ["r²SCAN relaxation in a fixed cell for the elastic constants, 2 runs (14 atoms, 4×4×4 k-mesh, 5 steps): 35 to 54 s each on 16 vCPUs (AMD EPYC).", "r²SCAN relaxation in a fixed cell for the elastic constants (14 atoms, 4×4×4 k-mesh, 3 steps): 21 s on 4 vCPUs (AMD EPYC).", "Together these used 25 vCPU-minutes."]}}